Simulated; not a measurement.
{"formula": "Ca3AuGa3Sn2", "space_group": "P-62m", "property": "relaxed structure and formation energy", "method": {"name": "r²SCAN", "program": "dft", "known_error": "On alloys and other crystals with few anions or none in our tests, it missed measured formation enthalpies by 0.05 eV per atom and volumes by 1.5% on average. Its competing phases and elements may have used any of our builds. Put on one zero, their energies agreed within 0.13 meV per atom in nine of ten, but about one magnetic run in fifty ended in another state."}, "notes": ["A learned potential took the relaxation's first steps, and DFT finished it. No distortion of lower symmetry was looked for, except any that an order of spins or orbitals brings, so the crystal may be unstable against one.", "The values with spin–orbit coupling rest on a further run, with no atom moved. All the others leave it out.", "The hull is built from a list of measured and predicted phases of these elements, in the same method. Most of those were relaxed by a learned potential and then loosely by DFT, which in a few left the potential's cell as it was.", "In our tests the cohesive energies of 22 transition metals missed by 0.4 eV per atom on average, and a compound carries its elements' errors in proportion.", "The states at the Fermi level are averaged over about 0.1 eV.", "The formation energy is relative to fcc Ca, fcc Au, α-Ga and grey Sn.", "Our list of phases has no other structure of this formula, so none was compared.", "r²SCAN puts grey tin, the reference for Sn, about 0.1 eV per atom too far below white tin, the metal (against the real difference in Mehl et al., arXiv:2010.07168). So a metal's formation energy can be about 0.1 eV too high for each Sn atom, as our fit to measured intermetallics also finds, with a wide scatter. That changes its energy above the hull only where elemental Sn is a competing phase."], "values": {"formation_energy_eV_per_atom": -0.602, "energy_above_hull_meV_per_atom": 64, "cohesive_energy_eV_per_atom": 3.35, "band_gap_eV": 0.0, "states_at_fermi_level_per_eV_per_atom": 0.19, "unenhanced_sommerfeld_coefficient_mJ_per_K2_per_mol_of_atoms": 0.45, "density_g_per_cm3": 6.07, "volume_Å3_per_atom": 23.23, "magnetic_order": "none", "formation_energy_with_spin_orbit_eV_per_atom": -0.609, "band_gap_with_spin_orbit_eV": 0.0, "states_at_fermi_level_with_spin_orbit_per_eV_per_atom": 0.19, "dimensions_of_bonding": 3, "is_polar": false, "nearest_neighbours_Å": {"Au–Ga": 2.81, "Ga–Sn": 2.89, "Ca–Au": 2.99}, "neighbours": {"Ca": "1 Au at 2.99 Å, 4 Sn at 3.16 Å, 6 Ga (4 at 3.44 and 2 at 3.48 Å) and 4 Ca at 3.84 Å", "Au": "6 Ga at 2.81 Å and 3 Ca at 2.99 Å", "Ga": "2 Au at 2.81 Å, 2 Sn at 2.89 Å, 2 Ga at 2.92 Å and 6 Ca (4 at 3.44 and 2 at 3.48 Å)", "Sn": "3 Ga at 2.89 Å and 6 Ca at 3.16 Å"}, "lowest_mixture_of_other_formulas": [{"formula": "CaGa2", "space_group": "P6_3/mmc", "share_of_atoms": 0.333, "formation_energy_eV_per_atom": -0.601, "structure_is_from": "the Materials Project"}, {"formula": "CaAuSn", "space_group": "Pnma", "share_of_atoms": 0.333, "formation_energy_eV_per_atom": -0.802, "structure_is_from": "the Materials Project"}, {"formula": "CaGaSn", "space_group": "P6_3/mmc", "share_of_atoms": 0.333, "formation_energy_eV_per_atom": -0.595, "structure_is_from": "the Materials Project"}], "energy_above_that_mixture_meV_per_atom": 64}, "structure": {"cell": {"a": 7.323, "c": 4.501}, "sites": [["Ca", "3f", 0.4084, 0, 0], ["Au", "1a", 0, 0, 0], ["Ga", "3g", 0.77, 0, 0.5], ["Sn", "2d", "1/3", "2/3", 0.5]], "relaxed_in": "r²SCAN", "before_relaxation": {"source": "a calculated one from the Alexandria database", "space_group": "P-62m", "cell": {"a": 7.4, "c": 4.533}, "sites": [["Ca", "3f", 0.4096, 0, 0], ["Au", "1a", 0, 0, 0], ["Ga", "3g", 0.769, 0, 0.5], ["Sn", "2d", "1/3", "2/3", 0.5]]}}, "notes_on_the_results": {"notes": ["No moments survive from a start with parallel spins.", "Its electrons could fill whole bands, but these overlap the next by at least 1.28 eV."]}, "run_times": {"relaxation_and_ground_state": ["The learned potential PET-MAD, first guess at the structure, which DFT may not use (9 atoms): 18 s on 4 vCPUs (AMD EPYC).", "r²SCAN single point, 4 runs (9 atoms): from 7 s (200 k-points, light settings) to 18 s (539 k-points) on 4 vCPUs (AMD EPYC), summing to 50 s.", "r²SCAN relaxation (9 atoms, 200 k-points, 4 steps): 21 s on 4 vCPUs (AMD EPYC).", "r²SCAN relaxation (9 atoms, 539 k-points, 4 steps): 12 s on 16 vCPUs (AMD EPYC).", "r²SCAN single point with band energies (9 atoms, 243 k-points, bands at 116 k-points): 14 s on 16 vCPUs (AMD EPYC).", "r²SCAN single point with density of states (9 atoms, 112 k-points, 896-point k-mesh for the density of states): 24 s on 4 vCPUs (AMD EPYC).", "r²SCAN+SOC single point with density of states (9 atoms, 112 k-points, 896-point k-mesh for the density of states): 30 s on 16 vCPUs (AMD EPYC).", "Together these used 22 vCPU-minutes."]}}